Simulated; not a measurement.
{"formula": "PtTi3S8", "space_group": "R-3m", "property": "orbital make-up of the electronic states", "method": {"name": "r²SCAN+rVV10, with Löwdin's projections of the states", "program": "our DFT code", "known_error": "In our tests on 61 crystals, our DFT code and VASP agreed within 0.05 eV on a centre and 1 point on a share nine times in ten, but another choice of orbitals often changes a share by 10 to 60% of itself, and typically moves a centre by 0.1 eV, or by 0.3 for an early metal's d and 0.7 for a metal's p."}, "notes": ["Our DFT code projects the states on free atoms' orbitals, made orthogonal by Löwdin's method, and our own script averages over energy, so counts and shares are approximate.", "A shell's centre is the mean energy of the middle 80% of its filled states, over all its element's atoms, and its marks are the means around their 10% and 90% points. Its count includes its share of the bonds, so a formally empty shell has one too.", "Energies are from the valence-band top, and states are counted down to −12 eV, or −17 for Ti 3d and S 3p. A shell may have gaps between its marks, so its centre is a mean and needn't be a level. Weight in a distant band can pull a mark far out, and the centre too.", "The shares of the highest filled and the lowest empty state are means over any states that are degenerate with them. Those within 0.3 eV can differ, since a flatter band nearby can outweigh that state.", "The rest of the states lies in shells that aren't named, such as most elements' outer s, or in no orbital, as between the atoms. Most metals' empty p shells aren't projected on, so their neighbours' counts and shares take in part of that weight.", "These states are calculated without spin–orbit coupling, which would split Pt 5d."], "caution": "The crystal's structure or ground state is in some doubt; see the notes after the results.", "structure": {"cell": {"a": 6.796, "c": 17.798}, "sites": [["Pt", "3a", 0, 0, 0], ["Ti", "9e", 0.5, 0, 0], ["S", "6c", 0, 0, 0.2546], ["S", "18h", 0.1652, 0.8348, 0.0799]], "relaxed_in": "r²SCAN+rVV10", "starting_structure": "a calculated one from the Alexandria database"}, "values": {"filled_shells": {"Pt 5d": {"electrons_per_atom": 8.2, "centre_eV": -4.49, "lower_mark_eV": -5.8, "upper_mark_eV": -1.5}, "Ti 3d": {"electrons_per_atom": 2.6, "centre_eV": -3.24, "lower_mark_eV": null, "upper_mark_eV": -1.5}, "S 3p": {"electrons_per_atom": 4.5, "centre_eV": -2.98, "lower_mark_eV": -5.4, "upper_mark_eV": -1.0}}, "shares_within_0.3_eV_of_the_valence_band_top_percent": {"S 3p": 87, "Ti 3d": 10, "Pt 5d": 1, "the rest": 2}, "shares_within_0.3_eV_of_the_conduction_band_bottom_percent": {"Ti 3d": 71, "S 3p": 16, "Pt 5d": 8, "the rest": 5}, "shares_of_the_highest_filled_state_percent": {"S 3p": 99, "the rest": 1}, "shares_of_the_lowest_empty_state_percent": {"Ti 3d": 88, "S 3p": 5, "Pt 5d": 2, "the rest": 4}}, "ground_state": {"method": "r²SCAN+rVV10", "program": "our DFT code", "energy_above_hull_meV_per_atom": 63, "magnetic_order": "none"}, "notes_on_the_results": {"notes": ["Part of Ti 3d lies far down, among the s bands, which pull its lower mark down to −8.4 eV, so that isn't given as a value.", "The remaining notes are on the crystal's structure and ground state.", "The crystal's relaxation began in space group C2/m with 12 atoms in the primitive cell, and ended within 0.03 Å of the higher symmetry of space group R-3m.", "In r²SCAN+rVV10, a gap as narrow as this crystal's is often half the real one, or less."]}, "run_times": {"this_property": ["Our DFT code, r²SCAN+rVV10 single point with density of states (12 atoms, 180 k-points, 10×10×10 k-mesh for the density of states): 33 s on 16 vCPUs (AMD EPYC)."]}}